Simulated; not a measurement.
{"formula": "ZnS2O6·6H2O", "space_group": "P-1", "property": "phonon spectrum", "method": {"name": "harmonic phonons by finite displacements in r²SCAN+rVV10", "program": "The DFT code for the forces and phonopy 4.13 for the interpolation, with our own scripts for the force constants and sums", "known_error": "In our tests of r²SCAN on insulators without moments, the highest optical frequency at Γ, without any longitudinal shift, was typically 1.3% from the measured one (91 crystals) and the entropy at 298 K 1.2% (62), with nine in ten within about 6 and 4%, but one soft polar mode was 30% too low."}, "notes": ["The force constants are from frozen waves at 8 distinct wavevectors, on a superlattice that is at least 12 Å across. One further wave was calculated apart, and the interpolation doesn't use it.", "The LO–TO splitting is from Born charges and ε∞ found by perturbation theory with r²SCAN.", "The optical frequencies at Γ are without the shift of the longitudinal modes.", "The sums over the modes are given whether or not the crystal survives to each temperature, and leave out anharmonicity and thermal expansion.", "The low modes, which move whole molecules or free atoms against one another, weren't tested against measurement.", "An instability between the calculated wavevectors could be missed, as could a weak one to a uniform strain.", "The Debye temperature is that of a Debye spectrum with the same mean frequency, and can lie far from the usual one, which rests on the sound waves.", "Wavevectors q are in the reciprocal axes of the conventional cell.", "The remaining notes are on the crystal's structure and ground state.", "In a crystal of molecules, the gap in r²SCAN+rVV10 was typically 35 to 45% narrower than by G₀W₀ in our tests."], "caution": "Some of these results are doubtful; see the notes after them.", "structure": {"cell": {"a": 6.299, "b": 6.761, "c": 6.663, "alpha": 101.69, "beta": 94.69, "gamma": 95.03}, "sites": [["Zn", "1a", 0, 0, 0], ["H", "2i", 0.075, 0.4121, 0.1732], ["H", "2i", 0.1919, 0.8467, 0.301], ["H", "2i", 0.1709, 0.6652, 0.8417], ["H", "2i", 0.193, 0.0797, 0.3963], ["H", "2i", 0.2977, 0.1402, 0.8044], ["H", "2i", 0.4017, 0.156, 0.0277], ["S", "2i", 0.5057, 0.5461, 0.3547], ["O", "2i", 0.0354, 0.6956, 0.8953], ["O", "2i", 0.123, 0.9679, 0.2899], ["O", "2i", 0.2919, 0.6023, 0.3065], ["O", "2i", 0.3031, 0.0695, 0.9183], ["O", "2i", 0.3248, 0.285, 0.6048], ["O", "2i", 0.4421, 0.6333, 0.7871]], "relaxed_in": "r²SCAN+rVV10", "starting_structure": "a calculated one from the Materials Project"}, "values": {"has_imaginary_modes": null, "highest_frequency_cm-1": 3684, "optical_frequencies_at_gamma_cm-1": [45, 75, 85, 87, 102, 111, 112, 117, 122, 133, 146, 156, 156, 163, 180, 211, 222, 222, 232, 236, 242, 261, 285, 307, 328, 343, 343, 346, 361, 401, 414, 456, 474, 481, 504, 508, 526, 527, 536, 551, 555, 561, 578, 578, 609, 672, 685, 686, 694, 700, 724, 724, 766, 791, 987, 1096, 1203, 1208, 1226, 1233, 1631, 1634, 1647, 1650, 1654, 1662, 3528, 3529, 3542, 3547, 3563, 3574, 3584, 3593, 3599, 3602, 3642, 3649], "highest_longitudinal_frequency_at_gamma_cm-1": 3683, "frequencies_at_zone_boundary_cm-1": {"q = (0, 0, 1/2)": [9, 47, 56, 61, 65, 88, 90, 96, 100, 110, 120, 127, 137, 148, 153, 165, 173, 186, 187, 209, 223, 226, 240, 263, 264, 287, 304, 312, 325, 352, 360, 379, 391, 433, 469, 472, 500, 503, 512, 526, 535, 539, 547, 558, 570, 584, 588, 626, 672, 680, 689, 692, 706, 725, 725, 772, 786, 1005, 1096, 1204, 1214, 1225, 1236, 1636, 1637, 1643, 1648, 1657, 1659, 3528, 3532, 3545, 3551, 3568, 3573, 3591, 3592, 3593, 3626, 3649, 3651], "q = (1/2, 1/2, 1/2)": [18, 52, 58, 70, 75, 81, 83, 93, 100, 102, 114, 114, 136, 142, 151, 165, 184, 187, 215, 218, 219, 234, 234, 240, 274, 284, 292, 308, 325, 371, 373, 378, 392, 421, 458, 480, 494, 500, 511, 518, 538, 540, 540, 569, 585, 595, 607, 607, 675, 676, 693, 694, 714, 721, 729, 746, 779, 993, 1096, 1217, 1223, 1231, 1233, 1630, 1640, 1644, 1654, 1656, 1658, 3530, 3534, 3546, 3549, 3566, 3570, 3584, 3589, 3605, 3610, 3642, 3680], "q = (0, 1/2, 0)": [23, 52, 57, 58, 71, 74, 81, 101, 103, 107, 109, 144, 146, 148, 148, 168, 173, 183, 195, 209, 212, 232, 244, 258, 263, 295, 303, 312, 317, 346, 364, 388, 392, 418, 469, 474, 476, 492, 520, 522, 529, 541, 553, 560, 562, 572, 599, 607, 675, 684, 684, 690, 701, 726, 726, 780, 788, 991, 1096, 1204, 1211, 1222, 1268, 1634, 1636, 1647, 1649, 1660, 1662, 3529, 3533, 3548, 3555, 3564, 3584, 3587, 3590, 3598, 3598, 3642, 3684], "q = (1/2, 1/2, 0)": [30, 35, 49, 58, 62, 70, 74, 87, 110, 120, 123, 126, 135, 141, 160, 161, 178, 189, 194, 216, 223, 240, 240, 254, 261, 276, 297, 310, 344, 348, 374, 383, 389, 414, 448, 475, 493, 505, 508, 524, 532, 539, 541, 545, 572, 597, 616, 618, 679, 679, 681, 691, 719, 723, 727, 755, 782, 988, 1096, 1206, 1218, 1239, 1251, 1630, 1637, 1648, 1649, 1654, 1663, 3534, 3534, 3543, 3547, 3562, 3576, 3581, 3592, 3607, 3610, 3643, 3683], "q = (1/2, 0, 1/2)": [33, 38, 48, 63, 64, 71, 83, 86, 103, 107, 125, 127, 130, 145, 152, 170, 175, 194, 199, 209, 222, 234, 239, 262, 265, 275, 295, 312, 340, 356, 371, 381, 381, 430, 457, 467, 498, 502, 511, 523, 534, 540, 545, 556, 572, 587, 612, 627, 668, 684, 688, 706, 707, 726, 729, 750, 780, 993, 1096, 1209, 1219, 1229, 1247, 1629, 1642, 1646, 1652, 1656, 1656, 3529, 3532, 3546, 3554, 3565, 3571, 3583, 3584, 3600, 3635, 3648, 3657], "q = (1/2, 0, 0)": [35, 45, 53, 55, 73, 86, 90, 93, 99, 102, 116, 117, 132, 148, 165, 168, 181, 189, 202, 217, 220, 225, 232, 247, 270, 296, 298, 302, 332, 351, 364, 381, 389, 420, 453, 464, 490, 506, 514, 526, 529, 532, 542, 545, 572, 595, 608, 628, 672, 679, 693, 695, 718, 718, 729, 755, 790, 986, 1096, 1207, 1209, 1230, 1272, 1632, 1638, 1649, 1650, 1656, 1657, 3529, 3534, 3545, 3547, 3562, 3577, 3584, 3588, 3609, 3638, 3649, 3650], "q = (0, 1/2, 1/2)": [35, 38, 41, 47, 56, 72, 86, 92, 111, 116, 123, 132, 140, 144, 160, 161, 162, 191, 209, 217, 220, 230, 231, 247, 265, 287, 293, 311, 344, 348, 370, 381, 387, 426, 464, 490, 494, 511, 514, 528, 531, 541, 548, 554, 568, 579, 604, 622, 673, 681, 681, 692, 698, 725, 727, 767, 785, 1003, 1096, 1207, 1216, 1222, 1237, 1633, 1637, 1645, 1651, 1656, 1659, 3531, 3532, 3547, 3553, 3568, 3580, 3584, 3586, 3597, 3602, 3640, 3679]}, "dispersion_cm-1": {"(ζ, 0, 0)": {"ζ = 0": [0, 0, 0, 45, 77, 86, 87, 102, 112, 113, 117, 123, 138, 148, 156, 156, 163, 181, 211, 222, 223, 234, 236, 244, 261, 285, 307, 328, 343, 345, 357, 362, 401, 415, 456, 481, 484, 505, 508, 526, 528, 536, 552, 555, 561, 578, 609, 618, 672, 685, 693, 694, 700, 724, 724, 772, 791, 987, 1096, 1203, 1208, 1230, 1272, 1634, 1634, 1647, 1650, 1656, 1662, 3528, 3533, 3544, 3547, 3563, 3574, 3593, 3598, 3602, 3638, 3642, 3650], "ζ = 1/4*": [20, 29, 42, 62, 70, 78, 93, 99, 102, 106, 116, 121, 135, 147, 160, 166, 170, 185, 207, 220, 220, 230, 232, 246, 266, 287, 305, 315, 336, 349, 362, 368, 397, 417, 457, 468, 490, 503, 512, 522, 532, 535, 546, 547, 569, 589, 607, 624, 671, 681, 692, 699, 706, 720, 727, 765, 790, 986, 1096, 1206, 1208, 1230, 1272, 1632, 1636, 1648, 1650, 1655, 1660, 3529, 3533, 3544, 3547, 3563, 3576, 3588, 3592, 3607, 3637, 3646, 3650], "ζ = 1/2": [35, 45, 53, 55, 73, 86, 90, 93, 99, 102, 116, 117, 132, 148, 165, 168, 181, 189, 202, 217, 220, 225, 232, 247, 270, 296, 298, 302, 332, 351, 364, 381, 389, 420, 453, 464, 490, 506, 514, 526, 529, 532, 542, 545, 572, 595, 608, 628, 672, 679, 693, 695, 718, 718, 729, 755, 790, 986, 1096, 1207, 1209, 1230, 1272, 1632, 1638, 1649, 1650, 1656, 1657, 3529, 3534, 3545, 3547, 3562, 3577, 3584, 3588, 3609, 3638, 3649, 3650]}, "(0, ζ, 0)": {"ζ = 0": [0, 0, 0, 45, 76, 87, 87, 102, 112, 112, 117, 129, 135, 148, 156, 156, 164, 181, 211, 222, 228, 234, 236, 243, 261, 285, 307, 328, 343, 345, 348, 370, 401, 414, 462, 475, 481, 506, 508, 526, 527, 536, 551, 561, 568, 578, 579, 609, 672, 685, 690, 694, 700, 724, 728, 780, 791, 990, 1096, 1203, 1208, 1228, 1270, 1633, 1634, 1650, 1650, 1658, 1662, 3528, 3532, 3547, 3553, 3566, 3574, 3590, 3593, 3602, 3604, 3642, 3683], "ζ = 1/4*": [15, 35, 46, 60, 68, 80, 82, 99, 101, 112, 121, 134, 137, 149, 151, 162, 167, 184, 203, 212, 221, 234, 242, 251, 262, 289, 307, 316, 329, 348, 358, 378, 398, 416, 466, 474, 479, 495, 518, 524, 530, 537, 552, 562, 565, 571, 591, 608, 675, 682, 688, 694, 699, 725, 728, 780, 790, 990, 1096, 1204, 1208, 1226, 1269, 1633, 1635, 1649, 1650, 1659, 1662, 3529, 3532, 3547, 3554, 3565, 3577, 3589, 3594, 3599, 3602, 3642, 3684], "ζ = 1/2": [23, 52, 57, 58, 71, 74, 81, 101, 103, 107, 109, 144, 146, 148, 148, 168, 173, 183, 195, 209, 212, 232, 244, 258, 263, 295, 303, 312, 317, 346, 364, 388, 392, 418, 469, 474, 476, 492, 520, 522, 529, 541, 553, 560, 562, 572, 599, 607, 675, 684, 684, 690, 701, 726, 726, 780, 788, 991, 1096, 1204, 1211, 1222, 1268, 1634, 1636, 1647, 1649, 1660, 1662, 3529, 3533, 3548, 3555, 3564, 3584, 3587, 3590, 3598, 3598, 3642, 3684]}, "(0, 0, ζ)": {"ζ = 0": [0, 0, 0, 45, 75, 86, 87, 102, 112, 117, 118, 125, 135, 147, 156, 156, 163, 181, 211, 222, 222, 233, 236, 243, 261, 285, 307, 328, 343, 345, 347, 366, 401, 414, 464, 481, 484, 505, 508, 526, 531, 536, 554, 561, 578, 579, 602, 609, 672, 685, 691, 694, 701, 724, 724, 774, 791, 1005, 1096, 1203, 1208, 1227, 1243, 1634, 1634, 1648, 1650, 1655, 1662, 3528, 3532, 3545, 3547, 3564, 3574, 3591, 3593, 3602, 3632, 3642, 3651], "ζ = 1/4*": [11, 32, 43, 55, 69, 78, 87, 103, 108, 114, 120, 126, 136, 148, 153, 159, 170, 178, 202, 214, 223, 229, 238, 255, 263, 290, 299, 320, 334, 349, 356, 372, 396, 424, 466, 476, 492, 503, 510, 526, 534, 537, 550, 561, 572, 582, 595, 619, 672, 684, 688, 694, 704, 724, 725, 773, 789, 1005, 1096, 1203, 1211, 1227, 1240, 1634, 1636, 1646, 1649, 1657, 1660, 3528, 3532, 3545, 3549, 3565, 3574, 3590, 3593, 3598, 3628, 3646, 3651], "ζ = 1/2": [9, 47, 56, 61, 65, 88, 90, 96, 100, 110, 120, 127, 137, 148, 153, 165, 173, 186, 187, 209, 223, 226, 240, 263, 264, 287, 304, 312, 325, 352, 360, 379, 391, 433, 469, 472, 500, 503, 512, 526, 535, 539, 547, 558, 570, 584, 588, 626, 672, 680, 689, 692, 706, 725, 725, 772, 786, 1005, 1096, 1204, 1214, 1225, 1236, 1636, 1637, 1643, 1648, 1657, 1659, 3528, 3532, 3545, 3551, 3568, 3573, 3591, 3592, 3593, 3626, 3649, 3651]}}, "density_of_states": {"bin_width_cm-1": 200, "percent_of_modes": [23, 18, 16, 13, 1, 1, 5, 0, 7, 0, 0, 0, 0, 0, 0, 0, 0, 10, 4]}, "mean_frequency_cm-1": 994, "mean_frequency_by_element_cm-1": {"Zn": 161, "H": 1682, "S": 637, "O": 435}, "debye_temperature_of_the_mean_frequency_K": 1907, "widest_gap_cm-1": 1864, "branch_groups": [{"branches": 33, "range_cm-1": [0, 401], "kinetic_energy_percent": {"O": 77}}, {"branches": 1, "range_cm-1": [414, 433], "kinetic_energy_percent": {"H": 69, "O": 26}}, {"branches": 14, "range_cm-1": [448, 631], "kinetic_energy_percent": {"H": 61, "O": 30}}, {"branches": 7, "range_cm-1": [668, 732], "kinetic_energy_percent": {"H": 80, "O": 12}}, {"branches": 2, "range_cm-1": [746, 791], "kinetic_energy_percent": {"H": 93}}, {"branches": 1, "range_cm-1": [986, 1013], "kinetic_energy_percent": {"O": 93}}, {"branches": 1, "range_cm-1": [1095, 1097], "kinetic_energy_percent": {"O": 79, "S": 21}}, {"branches": 4, "range_cm-1": [1203, 1273], "kinetic_energy_percent": {"O": 56, "S": 44}}, {"branches": 6, "range_cm-1": [1629, 1664], "kinetic_energy_percent": {"H": 93}}, {"branches": 12, "range_cm-1": [3528, 3684], "kinetic_energy_percent": {"H": 94}}], "zero_point_energy_meV_per_atom": 184.9, "vibrational_free_energy_meV_per_atom": {"50 K": 184, "100 K": 183, "200 K": 174, "298 K": 161, "600 K": 94, "1000 K": -37}, "vibrational_entropy_J_per_K_mol_atoms": {"50 K": 2.0, "100 K": 5.0, "200 K": 10.7, "298 K": 15.5, "600 K": 26.5, "1000 K": 36.2}, "isochoric_heat_capacity_J_per_K_mol_atoms": {"50 K": 3.0, "100 K": 6.0, "200 K": 10.5, "298 K": 13.5, "600 K": 17.8, "1000 K": 20.2}, "isochoric_specific_heat_at_298_K_J_per_g_K": 1.09, "mean_on_site_force_constant_N_per_m": {"Zn": 166, "H": 276, "S": 1160, "O": 477}, "rms_displacement_along_one_axis_at_298_K_Å": null, "rms_displacement_along_one_axis_at_0_K_Å": null, "rms_displacement_by_axis_at_298_K_Å": null}, "ground_state": {"method": "r²SCAN+rVV10", "program": "dft", "energy_above_hull_meV_per_atom": 34, "magnetic_order": "none"}, "notes_on_the_results": {"notes": ["No mode is imaginary at the wavevectors that were calculated. Between them the interpolation dips to 24i cm⁻¹ in a few modes, which is probably its own error. Calculated directly at q = (1/4, −1/4, 0), where it gave 18i, the lowest mode is 22 cm⁻¹. At its other dips, calculated directly, the lowest mode is 23 cm⁻¹ at q = (1/8, −1/4, 1/4).", "The mode of 9 cm⁻¹ at q = (0, 0, 1/2) is within the calculation's noise of zero, and so might be imaginary.", "The zone's boundary is listed only where a wave doubles the cell. The softest mode there has 72% of its kinetic energy on O, 13% on S and 12% on Zn. O moves furthest.", "The displacements are unsettled and may be far off, and the sums at 50 to 200 K are less sure than the rest, since they rest on the longest waves, which the interpolation makes too soft.", "The dispersion's lines are in the reciprocal axes of the conventional cell, and run from Γ up to the wave that doubles the primitive cell. A point with * is interpolated, which is least sure for the lowest branches, and can make a real mode imaginary. At ζ = 0 the longitudinal modes have their shift for that direction. Here the interpolation may well make the lowest modes too soft."]}, "run_times": {"this_property": ["r²SCAN+rVV10 single point, 463 runs: from 4 s (27 atoms, 48 k-points) to 1.7 min (216 atoms, 6 k-points) on 16 vCPUs, summing to 2.8 h.", "r²SCAN DFPT permittivity and Born charges with their ground state (27 atoms, 36 k-points, further k-points of its own for the field's response): 16 s on 16 vCPUs (Intel Xeon).", "phonopy, phonon spectrum and thermal properties from given force constants (27 atoms): 13 s on 4 vCPUs (AMD EPYC).", "phonopy, phonon density of states from given force constants (27 atoms): 6 s on 4 vCPUs (AMD EPYC).", "phonopy, phonon dispersion from given force constants (27 atoms): 2 s on 4 vCPUs (AMD EPYC).", "Together these used 46 vCPU-hours."]}}